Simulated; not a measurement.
{"material": "P6₃/mmc TiSe(10-10) on P2₁3 CoSi(100)", "family": "joints between two conductors", "design": {"substrate": "CoSi", "film": "TiSe", "fit": 1}, "method": "One abrupt interface between two stoichiometric slabs in vacuum, at 0 K, with the film strained to the substrate. Indices are on the axes of each space group's standard setting. Each crystal was relaxed beforehand in r²SCAN+rVV10 in VASP. The learned potential PET-MAD ranked its faces and endings, and with D3 chose the arrangement, and but for magnetic metals and some other magnets set the film's thinning and inner displacements and each slab's far face, which DFT holds as they are. r²SCAN+rVV10 in our DFT code (PAW, 480 eV, dipole correction) relaxed up to 6 Å on each side of the interface, and the same atoms of each slab alone, for up to three pairs of endings. The values are those of the pair with the highest work of separation less the cost of its two cuts, which is the potential's less what the bare slabs gain in DFT.", "check_against_measurements": {"summary": "The works were compared with published values for 30 pairs. The 6 pairs of solid elements, whose values rest on estimated surface energies, were 0.27 J/m² off (root mean square), but the 24 of a metal on a carbide, nitride or boride, mostly measured as liquid drops and then raised by 28% (the median by which the solid metals' calculated surface energies exceed their liquids' measured surface tensions), were 1.3 J/m² too high on average, and their differences hardly beat predicting none (1.15 against 1.26 J/m²). The work functions of 41 faces, nearly all of elements, were 0.31 eV off, and 0.11 eV too low on average. Works between other compounds, and the distance, are unchecked. About a fifth of the library was added after this comparison: most of its magnets, ordered alloys and semimetals, every crystal of over 24 atoms, and those with Pr, Nd or a noble gas.", "properties": {"work of separation": {"bar": "missed, with an error in a change of 1.18 J/m², against a bar of 0.45 and 1.44 for predicting no change", "least_change_taken_as_resolved": "1.45 J/m²"}, "contact potential": {"bar": "missed, with an error in a change of 0.41 eV, against a bar of 0.30 and 0.82 for predicting no change", "least_change_taken_as_resolved": "0.45 eV"}}}, "warnings": ["Nothing tests how far the two crystals would react in time, or whether this interface could be grown. Other faces, endings or oxygen contents can give very different values."], "caution": "Some of these results are doubtful; see the notes after them.", "substrate": {"formula": "CoSi", "space_group": "P2_13", "lattice_lengths_A": [4.376, 4.376, 4.376], "face": "(100)", "cells_in_the_ending": 1, "outer_planes_before_relaxing": "CoSi, CoSi at 0.9 Å, CoSi at 2.2 Å", "on_the_relaxed_bare_face": "each element's outermost atom lies at a depth of 0.0 Å for Si and 0.0 Å for Co", "bare_work_function_eV": 4.6}, "film": {"formula": "TiSe", "space_group": "P6_3/mmc", "lattice_lengths_A": [3.415, 3.415, 6.753], "face": "(10-10)", "cells_in_the_ending": 1, "outer_planes_before_relaxing": "Se, Ti₂ at 1.0 Å, Se at 2.0 Å, Se at 3.0 Å", "on_the_relaxed_bare_face": "each element's outermost atom lies at a depth of 0.0 Å for Se and 1.2 Å for Ti", "note": "The lattice lengths are the unstrained crystal's, and the bare levels the strained film's.", "bare_work_function_eV": 3.97}, "fit": "4 cells of TiSe(10-10) on 5 of CoSi(100), with [2-42-3] along [012], in 95.7 Å² and 184 atoms; the film is strained by +2.5% and +1.3% in the plane and −1.4% along its normal", "values": {"work_of_separation_J_per_m2": 1.66, "shortest_distance_across_A": 2.25, "contact_potential_eV": -0.63}, "standard_errors": {}, "definitions": {"work_of_separation_J_per_m2": "The energy to part the interface into two relaxed slabs, with the film still strained.", "shortest_distance_across_A": "The shortest distance between an atom of the substrate and one of the film.", "contact_potential_eV": "The film's work function less the substrate's, on the bare faces that join."}, "search": ["the learned potential PET-MAD, with D3's dispersion, relaxed 32 placings, and has a work of separation of 1.85 J/m² for this one", "CoSi ends, before relaxing and in one cell of its face, in CoSi, CoSi at 0.9 Å, CoSi at 2.2 Å", "TiSe ends, before relaxing and in one cell of its face, in Se, Ti₂ at 1.0 Å, Se at 2.0 Å, Se at 3.0 Å"], "other_endings": [], "bonding": "shortest distance across 2.25 Å (Se–Co, the film's atom first); contacts within 1.17 times their covalent radii and 0.7 Å of both atoms' shortest: Se–Co 4.2 per nm² at 2.25–2.47 Å, Ti–Co 9.4 per nm² at 2.28–3.07 Å, Se–Si 2.1 per nm² at 2.37–2.58 Å, Ti–Si 12.5 per nm² at 2.62–3.07 Å", "structure": {"cell_A": [[4.376, 8.752, 0.0], [-8.752, 4.376, 0.0], [0.0, 0.0, 38.4]], "symbols": "Co Si Si Co Co Si Si Co Co Si Si Co Co Si Si Co Co Si Si Co Co Si Si Co Co Si Si Co Co Si Si Co Co Si Si Co Co Si Si Co Co Si Si Co Co Si Si Co Co Si Si Co Co Si Si Co Co Si Si Co Co Si Si Co Co Si Si Co Co Si Si Co Co Si Si Co Co Si Si Co Co Si Si Co Co Si Si Co Co Si Si Co Co Si Si Co Co Si Si Co Co Si Si Co Co Si Si Co Co Si Si Co Co Si Si Co Co Si Si Co Se Ti Ti Se Se Ti Ti Se Se Ti Ti Se Se Ti Ti Se Se Ti Ti Se Se Ti Ti Se Se Ti Ti Se Se Ti Ti Se Se Ti Ti Se Se Ti Ti Se Se Ti Ti Se Se Ti Ti Se Se Ti Ti Se Se Ti Ti Se Se Ti Ti Se Se Ti Ti Se", "substrate_atoms": 120, "positions_from_the_learned_potential_A": [[-3.9, 6.13, 7.29], [-1.71, 6.94, 7.22], [-3.96, 8.32, 7.87], [-1.73, 4.79, 8.1], [-2.64, 7.03, 9.38], [-0.41, 6.15, 9.36], [-2.61, 4.78, 10.18], [-0.46, 8.28, 10.26], [-3.92, 6.1, 11.51], [-1.78, 6.97, 11.55], [-3.97, 8.34, 12.37], [-1.73, 4.83, 12.41], [-2.64, 7.02, 13.69], [-0.41, 6.15, 13.73], [-2.61, 4.78, 14.54], [-0.47, 8.3, 14.59], [-3.92, 6.08, 15.85], [-1.79, 6.98, 15.9], [-3.98, 8.34, 16.74], [-1.73, 4.83, 16.71], [-2.69, 7.0, 17.98], [-0.48, 6.18, 18.07], [-2.61, 4.84, 18.85], [-0.49, 8.28, 18.92], [-3.9, 10.51, 7.29], [-1.71, 11.31, 7.22], [-3.96, 12.69, 7.87], [-1.73, 9.17, 8.1], [-2.64, 11.4, 9.38], [-0.41, 10.52, 9.36], [-2.61, 9.16, 10.18], [-4.84, 3.9, 10.26], [-3.92, 10.47, 11.51], [-1.78, 11.34, 11.55], [-3.97, 12.72, 12.37], [-1.73, 9.21, 12.41], [-2.64, 11.4, 13.69], [-0.41, 10.53, 13.73], [-2.6, 9.16, 14.56], [-4.84, 3.91, 14.61], [-3.9, 10.49, 15.86], [-1.78, 11.36, 15.97], [-3.95, 12.72, 16.78], [-1.76, 9.22, 16.81], [-2.68, 11.39, 18.16], [-0.41, 10.49, 18.15], [-2.66, 9.0, 19.0], [-4.74, 3.94, 18.93], [0.47, 1.76, 7.29], [-6.08, 6.94, 7.22], [0.42, 3.94, 7.87], [-6.11, 4.79, 8.1], [-7.01, 7.03, 9.38], [-4.78, 6.15, 9.36], [-6.98, 4.78, 10.18], [-4.84, 8.28, 10.26], [0.46, 1.72, 11.51], [-6.16, 6.97, 11.55], [0.41, 3.97, 12.37], [-6.11, 4.83, 12.41], [-7.02, 7.02, 13.69], [-4.79, 6.15, 13.73], [-6.97, 4.77, 14.56], [-4.82, 8.29, 14.59], [0.48, 1.7, 15.85], [-6.12, 6.94, 15.9], [0.41, 3.93, 16.64], [-6.09, 4.82, 16.82], [-7.03, 7.01, 17.99], [-4.82, 6.17, 18.28], [-6.95, 4.84, 19.02], [-4.89, 8.38, 18.94], [0.47, 6.13, 7.29], [2.67, 6.94, 7.22], [0.42, 8.32, 7.87], [-6.11, 9.17, 8.1], [1.74, 7.03, 9.38], [-4.78, 10.52, 9.36], [1.77, 4.78, 10.18], [3.92, 8.28, 10.26], [0.46, 6.1, 11.51], [2.6, 6.97, 11.55], [0.41, 8.34, 12.37], [-6.11, 9.21, 12.41], [1.73, 7.02, 13.69], [-4.79, 10.53, 13.73], [1.78, 4.79, 14.53], [3.93, 8.29, 14.6], [0.46, 6.1, 15.83], [2.61, 6.99, 15.9], [0.4, 8.36, 16.71], [-6.09, 9.22, 16.69], [1.68, 7.04, 17.99], [-4.83, 10.55, 18.11], [1.65, 4.85, 18.65], [3.83, 8.29, 18.97], [0.47, 10.51, 7.29], [-1.71, 2.56, 7.22], [-3.96, 3.94, 7.87], [2.64, 9.17, 8.1], [-2.64, 2.65, 9.38], [-0.41, 1.77, 9.36], [1.77, 9.16, 10.18], [-0.46, 3.9, 10.26], [0.46, 10.47, 11.51], [-1.78, 2.59, 11.55], [-3.97, 3.97, 12.37], [2.64, 9.21, 12.41], [-2.64, 2.64, 13.69], [-0.41, 1.78, 13.73], [1.79, 9.16, 14.55], [-0.46, 3.91, 14.57], [0.46, 10.48, 15.85], [-1.76, 2.58, 15.91], [-3.95, 3.96, 16.74], [2.66, 9.21, 16.75], [-2.63, 2.6, 17.99], [-0.4, 1.73, 18.27], [1.68, 9.11, 18.96], [-0.42, 3.95, 18.78], [3.12, 9.15, 31.18], [-3.51, 12.63, 29.93], [-0.1, 2.4, 29.93], [0.93, 4.78, 29.42], [0.39, 0.95, 28.05], [-6.16, 4.19, 27.29], [1.47, 3.18, 27.29], [-0.7, 4.23, 26.32], [3.16, 9.14, 25.26], [-3.32, 12.47, 24.38], [-0.19, 2.6, 24.43], [0.93, 4.86, 23.48], [0.4, 0.96, 22.28], [3.65, 7.59, 21.11], [-1.54, 1.8, 20.73], [-0.66, 4.2, 20.99], [-6.72, 5.87, 31.18], [-4.6, 4.97, 29.93], [-5.57, 7.87, 29.93], [-4.54, 10.24, 29.42], [-5.08, 6.42, 28.05], [-2.88, 5.29, 27.29], [-4.0, 8.65, 27.29], [2.58, 5.33, 26.32], [-6.72, 5.95, 25.26], [-4.63, 4.77, 24.25], [-5.56, 8.14, 24.37], [-4.52, 10.36, 23.37], [-5.15, 6.53, 22.25], [-5.98, 4.23, 21.52], [-7.34, 6.98, 20.49], [-6.09, 9.34, 20.81], [-3.44, 6.97, 31.18], [-1.32, 6.06, 29.93], [-2.29, 8.96, 29.93], [-1.26, 11.34, 29.42], [-1.8, 7.51, 28.05], [0.4, 6.38, 27.29], [-0.72, 9.74, 27.29], [-2.89, 10.8, 26.32], [-3.47, 6.95, 25.27], [-1.25, 5.86, 24.49], [-2.41, 9.08, 24.2], [-1.24, 11.25, 23.41], [-1.74, 7.23, 22.28], [-3.15, 5.1, 21.42], [-3.74, 8.68, 21.52], [-2.83, 10.97, 20.53], [-0.16, 8.06, 31.18], [1.96, 7.16, 29.93], [1.0, 10.05, 29.93], [-2.35, 3.68, 29.42], [1.48, 8.61, 28.05], [3.69, 7.48, 27.29], [-1.81, 2.08, 27.29], [-3.99, 3.14, 26.32], [-0.19, 8.09, 25.27], [1.99, 6.97, 24.45], [0.97, 10.25, 24.46], [-2.41, 3.74, 23.48], [1.47, 8.52, 22.21], [0.48, 6.55, 20.53], [-0.91, 9.35, 21.2], [-3.96, 2.82, 20.73]], "relaxed_positions_A": [[-3.9, 6.13, 7.29], [-1.71, 6.94, 7.22], [-3.96, 8.32, 7.87], [-1.73, 4.79, 8.1], [-2.64, 7.03, 9.38], [-0.41, 6.15, 9.36], [-2.61, 4.78, 10.18], [-0.46, 8.28, 10.26], [-3.92, 6.1, 11.51], [-1.78, 6.97, 11.55], [-3.97, 8.34, 12.37], [-1.73, 4.83, 12.41], [-2.64, 7.02, 13.69], [-0.41, 6.15, 13.73], [-2.61, 4.78, 14.54], [-0.46, 8.3, 14.6], [-3.92, 6.1, 15.88], [-1.79, 6.99, 15.91], [-3.98, 8.35, 16.76], [-1.73, 4.82, 16.73], [-2.67, 7.01, 18.02], [-0.48, 6.2, 18.09], [-2.62, 4.85, 18.86], [-0.48, 8.3, 18.96], [-3.9, 10.51, 7.29], [-1.71, 11.31, 7.22], [-3.96, 12.69, 7.87], [-1.73, 9.17, 8.1], [-2.64, 11.4, 9.38], [-0.41, 10.52, 9.36], [-2.61, 9.16, 10.18], [-4.84, 3.9, 10.26], [-3.92, 10.47, 11.51], [-1.78, 11.34, 11.55], [-3.97, 12.72, 12.37], [-1.73, 9.21, 12.41], [-2.64, 11.4, 13.69], [-0.41, 10.53, 13.73], [-2.6, 9.17, 14.56], [-4.84, 3.91, 14.62], [-3.91, 10.5, 15.89], [-1.78, 11.36, 15.98], [-3.95, 12.73, 16.8], [-1.76, 9.22, 16.83], [-2.69, 11.4, 18.21], [-0.42, 10.51, 18.18], [-2.65, 9.01, 19.05], [-4.73, 3.97, 19.0], [0.47, 1.76, 7.29], [-6.08, 6.94, 7.22], [0.42, 3.94, 7.87], [-6.11, 4.79, 8.1], [-7.01, 7.03, 9.38], [-4.78, 6.15, 9.36], [-6.98, 4.78, 10.18], [-4.84, 8.28, 10.26], [0.46, 1.72, 11.51], [-6.16, 6.97, 11.55], [0.41, 3.97, 12.37], [-6.11, 4.83, 12.41], [-7.02, 7.02, 13.69], [-4.79, 6.15, 13.73], [-6.97, 4.78, 14.56], [-4.82, 8.29, 14.6], [0.47, 1.7, 15.88], [-6.13, 6.94, 15.92], [0.4, 3.93, 16.66], [-6.09, 4.81, 16.86], [-7.03, 7.04, 18.05], [-4.8, 6.19, 18.27], [-6.91, 4.85, 19.05], [-4.9, 8.39, 18.97], [0.47, 6.13, 7.29], [2.67, 6.94, 7.22], [0.42, 8.32, 7.87], [-6.11, 9.17, 8.1], [1.74, 7.03, 9.38], [-4.78, 10.52, 9.36], [1.77, 4.78, 10.18], [3.92, 8.28, 10.26], [0.46, 6.1, 11.51], [2.6, 6.97, 11.55], [0.41, 8.34, 12.37], [-6.11, 9.21, 12.41], [1.73, 7.02, 13.69], [-4.79, 10.53, 13.73], [1.78, 4.79, 14.53], [3.94, 8.29, 14.61], [0.46, 6.11, 15.86], [2.61, 6.99, 15.92], [0.4, 8.36, 16.73], [-6.1, 9.2, 16.73], [1.69, 7.07, 18.03], [-4.82, 10.55, 18.12], [1.62, 4.87, 18.69], [3.78, 8.3, 19.04], [0.47, 10.51, 7.29], [-1.71, 2.56, 7.22], [-3.96, 3.94, 7.87], [2.64, 9.17, 8.1], [-2.64, 2.65, 9.38], [-0.41, 1.77, 9.36], [1.77, 9.16, 10.18], [-0.46, 3.9, 10.26], [0.46, 10.47, 11.51], [-1.78, 2.59, 11.55], [-3.97, 3.97, 12.37], [2.64, 9.21, 12.41], [-2.64, 2.64, 13.69], [-0.41, 1.78, 13.73], [1.79, 9.16, 14.55], [-0.46, 3.91, 14.58], [0.46, 10.48, 15.88], [-1.77, 2.58, 15.93], [-3.95, 3.96, 16.76], [2.67, 9.21, 16.8], [-2.64, 2.6, 18.04], [-0.41, 1.75, 18.32], [1.67, 9.16, 18.98], [-0.47, 3.97, 18.81], [3.06, 9.11, 31.28], [-3.56, 12.58, 30.03], [-0.15, 2.35, 30.03], [0.88, 4.73, 29.52], [0.33, 0.9, 28.15], [-6.22, 4.15, 27.39], [1.41, 3.13, 27.39], [-0.76, 4.18, 26.42], [3.08, 9.09, 25.36], [-3.39, 12.43, 24.47], [-0.2, 2.56, 24.55], [0.9, 4.73, 23.61], [0.34, 0.91, 22.35], [3.43, 7.54, 21.16], [-1.54, 1.93, 20.82], [-0.72, 4.38, 21.0], [-6.78, 5.82, 31.28], [-4.66, 4.92, 30.03], [-5.62, 7.82, 30.03], [-4.59, 10.2, 29.52], [-5.14, 6.37, 28.15], [-2.93, 5.24, 27.39], [-4.06, 8.6, 27.39], [2.52, 5.28, 26.42], [-6.76, 5.87, 25.36], [-4.65, 4.73, 24.27], [-5.6, 8.07, 24.46], [-4.59, 10.32, 23.46], [-5.18, 6.51, 22.31], [-5.97, 4.21, 21.56], [-7.47, 6.95, 20.52], [-6.18, 9.3, 20.86], [-3.5, 6.92, 31.28], [-1.37, 6.01, 30.03], [-2.34, 8.91, 30.03], [-1.31, 11.29, 29.52], [-1.85, 7.46, 28.15], [0.35, 6.33, 27.39], [-0.77, 9.69, 27.39], [-2.95, 10.75, 26.42], [-3.5, 6.89, 25.35], [-1.3, 5.78, 24.51], [-2.46, 9.03, 24.22], [-1.31, 11.23, 23.51], [-1.83, 7.23, 22.34], [-3.2, 5.0, 21.56], [-3.79, 8.69, 21.52], [-2.98, 11.05, 20.6], [-0.22, 8.01, 31.28], [1.91, 7.11, 30.03], [0.94, 10.01, 30.03], [-2.41, 3.63, 29.52], [1.43, 8.56, 28.15], [3.63, 7.43, 27.39], [-1.87, 2.03, 27.39], [-4.04, 3.09, 26.42], [-0.25, 8.01, 25.35], [1.94, 6.9, 24.54], [0.85, 10.18, 24.56], [-2.43, 3.59, 23.56], [1.37, 8.58, 22.34], [0.56, 6.76, 20.56], [-1.07, 9.43, 21.36], [-3.99, 2.76, 20.77]], "largest_force_eV_per_A": 0.025}, "notes_on_the_results": {"warnings": ["The calculated cell of TiSe differs in shape from its measured one by over 5%, so the fit and the strains may not be the real crystal's."]}, "run_times": ["structure search with the learned potential PET-MAD and D3 (184 atoms): 253 s on 16 vCPUs (AMD EPYC).", "r²SCAN+rVV10 relaxation of a slab in our DFT code, 3 runs (64 to 184 atoms): 73 to 956 s each on 16 vCPUs (AMD EPYC, Intel Xeon).", "r²SCAN+rVV10 single point of a slab in our DFT code, 3 runs (64 to 184 atoms): 94 to 756 s each on 16 vCPUs (Intel Xeon)."]}